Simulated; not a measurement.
{"formula": "YAgCdCl6", "space_group": "P-31c", "property": "orbital make-up of the electronic states", "method": {"name": "r²SCAN+rVV10, with Löwdin's projections of the states", "program": "our DFT code", "known_error": "In our tests on 61 crystals, our DFT code and VASP agreed within 0.05 eV on a centre and 1 point on a share nine times in ten, but another choice of orbitals often changes a share by 10 to 60% of itself, and typically moves a centre by 0.1 eV, or by 0.3 for an early metal's d and 0.7 for a metal's p."}, "notes": ["Our DFT code projects the states on free atoms' orbitals, made orthogonal by Löwdin's method, and our own script averages over energy, so counts and shares are approximate.", "A shell's centre is the mean energy of the middle 80% of its filled states, over all its element's atoms, and its marks are the means around their 10% and 90% points. Its count includes its share of the bonds, so a formally empty shell has one too.", "In our tests against measurement (in arXiv:1505.05245 and arXiv:2007.11150), r²SCAN put the d states of Zn and Cd 1.6 to 3.2 eV too high.", "The shares of the highest filled and the lowest empty state are means over any states that are degenerate with them. Those within 0.3 eV can differ, since a flatter band nearby can outweigh that state.", "The d shell of Y is wide enough to take in part of the neighbours' states, so its weight in the filled states can be too high.", "The remaining notes are on the crystal's structure and ground state.", "r²SCAN+rVV10 puts Cu's and Ag's filled d levels too high, so such a compound's gap is typically 1 to 2 eV too narrow, and can close."], "caution": "Some of these results are doubtful; see the notes after them.", "values": {"filled_shells": {"Ag 4d": {"electrons_per_atom": 9.9, "centre_eV": -1.36, "lower_mark_eV": -3.1, "upper_mark_eV": -0.2}, "Y 4d": {"electrons_per_atom": 1.6, "centre_eV": null, "lower_mark_eV": null, "upper_mark_eV": -1.4}, "Cd 4d": {"electrons_per_atom": 10.0, "centre_eV": -7.4, "lower_mark_eV": -7.5, "upper_mark_eV": -6.9}, "Cl 3p": {"electrons_per_atom": 5.5, "centre_eV": -2.4, "lower_mark_eV": -3.8, "upper_mark_eV": -1.0}}, "shares_within_0.3_eV_of_the_valence_band_top_percent": {"Ag 4d": 55, "Cl 3p": 41, "Y 4d": 1, "Cd 4d": 1, "the rest": 2}, "shares_within_0.3_eV_of_the_conduction_band_bottom_percent": {"Cl 3p": 9, "Y 4d": 3, "the rest": 88}, "shares_of_the_highest_filled_state_percent": {"Ag 4d": 52, "Cl 3p": 45, "Y 4d": 1, "Cd 4d": 1, "the rest": 1}, "shares_of_the_lowest_empty_state_percent": {"Cl 3p": 6, "Y 4d": 2, "the rest": 92}}, "structure": {"cell": {"a": 6.66, "c": 11.917}, "sites": [["Ag", "2b", 0, 0, 0], ["Y", "2c", "1/3", "2/3", 0.25], ["Cd", "2d", "2/3", "1/3", 0.25], ["Cl", "12i", -0.0013, 0.345, 0.1256]], "relaxed_in": "r²SCAN+rVV10", "starting_structure": "a calculated one from the Alexandria database"}, "ground_state": {"method": "r²SCAN+rVV10", "program": "our DFT code", "energy_above_hull_meV_per_atom": 22, "magnetic_order": "none"}, "notes_on_the_results": {"notes": ["Part of Y 4d lies far down, among the s bands, which pull its lower mark down to −14.6 eV, and can pull its centre too, which comes out at −4.54 eV, so neither is given as a value.", "Energies are from the valence-band top, and states are counted down to −12 eV, or −17 for Y 4d, Cd 4d and Cl 3p. A shell may have gaps between its marks, so its centre is a mean and needn't be a level. Weight in a distant band can pull a mark far out, and the centre too.", "The rest of the states lies in shells that aren't named, such as most elements' outer s, or in no orbital, as between the atoms. At the conduction-band bottom it is so large that the named shells are a poor description. Most metals' empty p shells aren't projected on, so their neighbours' counts and shares take in part of that weight."]}, "run_times": {"this_property": ["Our DFT code, r²SCAN+rVV10 single point with density of states (18 atoms, 75 k-points, 500-point k-mesh for the density of states): 32 s on 16 vCPUs (Intel Xeon)."]}}